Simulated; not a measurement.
{"material": "amorphous SiO₂/largely crystalline HfO₂ with an oxide layer of 75% Zr and 25% Pr", "family": "dipole layers between amorphous silica and largely crystalline hafnia", "design": {"dopant": "Pr", "codopant": "Zr", "share": 75}, "added_cations_1e14_per_cm2": {"Pr": 1.81, "Zr": 5.44}, "method": "Learned potentials made this structure. NEP89 quenched the two films, and PET-MAD relaxed them, and then, with every mass set to 25 u, melted the middle of the stack at 5000 K, held it at 3200 K for 4.5 ps, cooled it to 1400 K in 9 ps and then to 100 K, and relaxed it. r²SCAN in our DFT code at 500 eV (PAW, Γ point, dipole correction) then relaxed it for up to 12 steps, towards 0.12 eV/Å. Atoms tagged 0 stayed where the potentials put them, and those tagged 2 moved as one body. The undoped stacks' and crystalline oxides' values were calculated beforehand in our DFT code, with the same PAW files. A threshold shift is the vacuum step of a blank, which is the same stack with a layer of HfO₂, less this stack's. The learned potential is poor for open 4f shells, so it melted La in place of Pr, and only the DFT relaxation tells the two apart. There Pr is trivalent, with its 4f electrons held in the core, so their levels are left out of the gap.", "check_against_measurements": "This method missed its check: for six elements, differences between mean shifts were 0.32 V off, where 0.25 was allowed and predicting no change gives 0.44. That supports a large change's direction, and not its size. The other quantities are unchecked. No measured shift was compared for Pr. No measured shift was compared for Zr.", "limits": "There is no silicon channel, gate metal or fixed charge, and the layer was put at the interface by hand. The potentials have no explicit long-range electrostatics. PET-MAD's energies favour large dipoles more than r²SCAN's do, so it probably exaggerates differences between layers. The slab's free faces can set its gap. The melt's height is fixed by an assumed volume for each oxide, which the added thickness mostly repeats.", "note": "This is one small glass. Its step scatters from glass to glass by 0.6 to 1.2 V, depending on the layer, so only the mean of many is a prediction. A state's shares are as our DFT code divides it among the atoms, and another division would give other shares.", "caution": "Some of these results are doubtful; see the notes after them.", "zero_of_the_shifts": "The blank only adds HfO₂ to HfO₂, which should shift nothing, yet its vacuum step lies 0.26 ± 0.05 V from that of the stack with no layer, for an unknown cause. So the zero of these shifts is unsure by about that much, and those from the blank were mostly more negative than the measured ones.", "threshold_shift_of_all_cells_V": {"mean": -0.261, "standard_error": 0.068, "cells": 128, "mean_from_the_stack_with_no_layer": 0.004}, "r2SCAN": {"vacuum_step_hafnia_less_silica_eV": -0.867, "slab_gap_eV": 4.37, "highest_filled_state_shares": {"Si": 0.0, "O": 0.95, "Hf": 0.04, "Pr": 0.0, "Zr": 0.0}, "lowest_empty_state_shares": {"Si": 0.01, "O": 0.42, "Hf": 0.11, "Pr": 0.02, "Zr": 0.44}, "threshold_shift_V": -0.538, "largest_force_left_eV_per_angstrom": 0.317, "dopants": {"Pr": {"effective_coordination_number": 5.16, "oxygen_bond_angstrom": 2.43, "share_of_its_oxygens_on_Si": 0.0, "share_of_its_oxygens_on_Hf": 0.6}, "Zr": {"effective_coordination_number": 4.85, "oxygen_bond_angstrom": 2.05, "share_of_its_oxygens_on_Si": 0.26, "share_of_its_oxygens_on_Hf": 0.52}}, "Si_O_Si_bridges": 45, "oxygens_on_one_Si": 6, "O_O_bonds": 0}, "structure_from_the_learned_potentials": {"cell_angstrom": [10.5, 10.5, 29.0], "elements": "Si O Si O O Si Si O Si O O O O Si O Si O O O O Si O Si O O Si Si Si O O O O Si O O Si O O O Si O O O Si O Si O O O O O O O Si Si O O O O O O O Si Si Si O Si O O Si O O O Hf O O O Hf Hf O Hf O O O O O O O O O O Hf O O O Hf O O O Hf O O O O O Hf O O O Hf O Hf O Hf Hf O Hf O O O O O Hf Hf O Hf Hf O O O Hf O Hf Hf O O Hf O O O Hf O Hf Hf Pr O Zr Zr Zr Zr Zr O O O O O O O O O Pr O Zr O O O O", "tags": "00001100011011111111101000011110101011010100110101001100111000000000110012211121221212212221111111212211222122122122121112221111221221122122211111111111111111111111111", "positions_angstrom": [[4.75, 7.036, 8.551], [2.42, 5.132, 5.805], [0.911, 1.338, 6.07], [9.968, 1.146, 5.301], [0.643, 9.995, 11.822], [7.418, 5.695, 9.25], [4.015, 5.354, 6.183], [6.361, 6.863, 8.761], [9.177, 10.267, 5.734], [10.123, 8.193, 9.585], [6.824, 2.693, 11.976], [8.077, 5.046, 7.904], [2.283, 3.731, 12.451], [3.501, 0.911, 10.361], [6.648, 4.665, 10.25], [0.975, 8.51, 12.408], [4.039, 2.156, 11.249], [10.192, 7.56, 12.088], [4.348, 0.878, 8.999], [2.13, 8.792, 9.272], [1.768, 4.686, 9.335], [4.184, 5.686, 7.792], [3.131, 8.515, 10.507], [8.884, 2.545, 8.016], [4.571, 6.675, 5.394], [6.017, 2.934, 6.158], [1.333, 4.062, 6.398], [6.957, 1.161, 11.504], [2.311, 7.848, 11.731], [7.373, 5.074, 12.898], [3.677, 9.933, 11.031], [9.097, 10.41, 7.374], [0.702, 3.688, 11.964], [2.568, 8.235, 5.414], [5.9, 0.125, 12.194], [8.727, 3.839, 7.042], [1.913, 1.148, 10.185], [6.848, 1.102, 9.849], [7.56, 3.459, 5.953], [9.187, 7.597, 10.778], [10.188, 4.301, 6.405], [8.283, 9.16, 14.278], [1.618, 2.688, 5.564], [0.97, 7.788, 8.766], [1.425, 6.252, 9.02], [0.514, 0.865, 10.962], [4.386, 8.223, 7.49], [0.273, 2.093, 12.008], [6.209, 0.022, 7.41], [9.848, 0.801, 9.829], [0.701, 8.116, 7.232], [10.209, 9.089, 5.213], [0.641, 4.138, 10.384], [3.602, 3.71, 11.498], [6.171, 10.5, 5.78], [0.667, 1.459, 7.67], [8.663, 6.204, 10.157], [4.87, 4.454, 12.167], [4.216, 7.43, 10.02], [5.818, 1.536, 5.318], [7.659, 10.104, 5.204], [1.819, 3.884, 7.92], [4.148, 8.184, 5.868], [5.887, 1.155, 8.519], [1.2, 8.951, 5.928], [4.926, 4.071, 5.765], [9.696, 1.158, 8.26], [5.078, 9.391, 5.278], [10.354, 4.553, 12.987], [6.468, 4.269, 11.831], [1.77, 10.483, 5.94], [5.759, 2.565, 7.728], [6.686, 7.781, 20.143], [4.271, 2.518, 23.372], [0.271, 9.521, 21.784], [6.64, 4.195, 20.209], [4.628, 4.345, 18.654], [5.332, 9.447, 19.609], [6.937, 7.768, 22.269], [1.446, 8.586, 13.962], [4.274, 6.016, 23.371], [3.128, 0.768, 23.794], [9.334, 0.567, 19.418], [5.57, 7.766, 23.741], [2.25, 4.63, 15.692], [0.273, 6.02, 21.783], [5.521, 9.52, 21.785], [0.991, 2.223, 18.022], [0.318, 4.267, 23.738], [8.047, 2.518, 21.98], [8.049, 6.018, 21.978], [2.642, 7.994, 18.076], [9.128, 2.772, 14.504], [5.058, 2.949, 15.093], [3.9, 9.722, 18.19], [8.082, 7.772, 18.477], [9.092, 9.135, 17.28], [1.313, 0.817, 20.203], [8.377, 4.268, 23.791], [5.566, 5.905, 19.644], [5.518, 2.519, 21.785], [3.129, 7.769, 23.793], [6.719, 9.378, 18.178], [9.435, 7.882, 19.887], [0.268, 2.517, 21.781], [9.523, 2.517, 23.368], [3.127, 4.268, 23.796], [4.029, 1.189, 19.838], [5.569, 4.267, 23.741], [9.525, 9.517, 23.372], [6.657, 0.772, 20.012], [9.522, 6.017, 23.369], [0.321, 0.769, 23.741], [8.454, 4.546, 17.613], [1.686, 4.268, 22.268], [2.799, 9.519, 21.981], [2.584, 0.865, 18.513], [5.521, 6.017, 21.784], [3.724, 7.355, 16.239], [3.27, 1.777, 16.842], [1.324, 4.204, 20.187], [8.379, 0.77, 23.796], [4.273, 9.518, 23.37], [6.936, 0.768, 22.27], [8.655, 2.562, 18.063], [0.12, 9.546, 19.722], [0.351, 5.935, 19.659], [9.436, 4.421, 19.532], [2.796, 2.519, 21.983], [2.8, 6.017, 21.982], [5.442, 2.576, 19.627], [5.569, 0.77, 23.743], [1.686, 0.767, 22.266], [3.587, 8.476, 14.606], [6.957, 6.058, 18.175], [8.048, 9.518, 21.988], [1.688, 7.768, 22.267], [5.984, 1.866, 17.82], [8.379, 7.765, 23.795], [0.32, 7.769, 23.74], [6.935, 4.268, 22.267], [1.17, 7.946, 16.452], [7.76, 0.726, 18.039], [10.361, 2.575, 19.616], [1.066, 2.524, 15.719], [1.526, 7.824, 20.05], [0.831, 5.913, 16.326], [10.033, 8.721, 15.509], [8.617, 0.904, 14.362], [5.1, 1.287, 15.987], [8.774, 4.799, 14.339], [4.135, 10.222, 15.093], [9.594, 6.322, 17.853], [1.773, 6.064, 18.157], [8.265, 0.586, 12.325], [10.083, 4.282, 16.346], [7.839, 8.35, 11.262], [3.182, 4.458, 10.11], [1.413, 9.703, 18.193], [5.201, 8.057, 13.554], [4.568, 4.774, 16.259], [7.411, 4.716, 15.894], [6.859, 8.996, 12.846], [4.287, 7.476, 19.28], [10.323, 0.285, 15.186], [7.268, 0.783, 15.908], [9.766, 6.649, 15.042]]}, "structure_after_r2SCAN": {"cell_angstrom": [10.5, 10.5, 29.0], "elements": "Si O Si O O Si Si O Si O O O O Si O Si O O O O Si O Si O O Si Si Si O O O O Si O O Si O O O Si O O O Si O Si O O O O O O O Si Si O O O O O O O Si Si Si O Si O O Si O O O Hf O O O Hf Hf O Hf O O O O O O O O O O Hf O O O Hf O O O Hf O O O O O Hf O O O Hf O Hf O Hf Hf O Hf O O O O O Hf Hf O Hf Hf O O O Hf O Hf Hf O O Hf O O O Hf O Hf Hf Pr O Zr Zr Zr Zr Zr O O O O O O O O O Pr O Zr O O O O", "tags": "00001100011011111111101000011110101011010100110101001100111000000000110012211121221212212221111111212211222122122122121112221111221221122122211111111111111111111111111", "positions_angstrom": [[4.75, 7.036, 8.551], [2.42, 5.132, 5.805], [0.911, 1.338, 6.07], [9.968, 1.146, 5.301], [0.599, 9.98, 11.738], [7.391, 5.678, 9.217], [4.015, 5.354, 6.183], [6.361, 6.863, 8.761], [9.177, 10.267, 5.734], [10.071, 8.171, 9.496], [6.747, 2.724, 11.883], [8.077, 5.046, 7.904], [2.276, 3.83, 12.434], [3.502, 0.906, 10.372], [6.564, 4.604, 10.095], [0.859, 8.521, 12.355], [3.993, 2.142, 11.296], [10.16, 7.518, 11.96], [4.356, 0.892, 9.016], [2.098, 8.778, 9.363], [1.756, 4.686, 9.328], [4.184, 5.686, 7.792], [3.146, 8.511, 10.56], [8.884, 2.545, 8.016], [4.571, 6.675, 5.394], [6.017, 2.934, 6.158], [1.333, 4.062, 6.398], [7.057, 1.202, 11.432], [2.345, 7.927, 11.868], [7.319, 5.209, 12.616], [3.751, 9.926, 11.039], [9.097, 10.41, 7.374], [0.707, 3.712, 11.954], [2.568, 8.235, 5.414], [6.094, 0.18, 12.293], [8.727, 3.839, 7.042], [1.918, 1.097, 10.157], [6.868, 1.074, 9.807], [7.56, 3.459, 5.953], [9.121, 7.6, 10.686], [10.188, 4.301, 6.405], [7.993, 9.116, 14.09], [1.618, 2.688, 5.564], [0.97, 7.788, 8.766], [1.446, 6.258, 9.018], [0.508, 0.878, 10.944], [4.386, 8.223, 7.49], [0.385, 2.101, 12.007], [6.209, 0.022, 7.41], [9.853, 0.832, 9.816], [0.701, 8.116, 7.232], [10.209, 9.089, 5.213], [0.613, 4.182, 10.385], [3.58, 3.71, 11.484], [6.171, 10.5, 5.78], [0.667, 1.459, 7.67], [8.616, 6.171, 10.147], [4.835, 4.511, 12.086], [4.198, 7.414, 10.027], [5.818, 1.536, 5.318], [7.659, 10.104, 5.204], [1.819, 3.884, 7.92], [4.148, 8.184, 5.868], [5.887, 1.155, 8.519], [1.2, 8.951, 5.928], [4.926, 4.071, 5.765], [9.696, 1.158, 8.26], [5.078, 9.391, 5.278], [10.336, 4.463, 13.044], [6.401, 4.288, 11.684], [1.77, 10.483, 5.94], [5.759, 2.565, 7.728], [6.21, 7.755, 19.801], [3.686, 2.545, 23.03], [-0.314, 9.548, 21.442], [6.096, 4.247, 19.877], [4.267, 4.467, 18.131], [4.913, 9.364, 19.297], [6.352, 7.794, 21.927], [1.166, 8.614, 13.923], [3.689, 6.043, 23.029], [2.543, 0.795, 23.452], [8.732, 0.641, 19.118], [4.985, 7.793, 23.4], [1.93, 4.622, 15.441], [-0.312, 6.047, 21.442], [4.937, 9.547, 21.443], [0.406, 2.272, 17.641], [-0.266, 4.294, 23.396], [7.462, 2.544, 21.638], [7.465, 6.045, 21.636], [2.105, 8.062, 17.926], [8.774, 2.762, 14.323], [4.567, 2.952, 14.721], [3.351, 9.843, 18.169], [7.646, 7.793, 18.157], [8.734, 9.171, 17.078], [0.732, 0.852, 19.851], [7.793, 4.295, 23.45], [5.098, 5.93, 19.267], [4.934, 2.546, 21.443], [2.545, 7.796, 23.451], [6.268, 9.378, 17.837], [8.918, 7.918, 19.615], [-0.317, 2.544, 21.439], [8.938, 2.544, 23.026], [2.542, 4.295, 23.454], [3.168, 1.956, 19.299], [4.984, 4.294, 23.399], [8.941, 9.544, 23.03], [5.96, 0.781, 19.669], [8.938, 6.044, 23.027], [-0.264, 0.796, 23.399], [8.002, 4.61, 17.302], [1.101, 4.295, 21.926], [2.215, 9.546, 21.64], [1.988, 0.993, 18.107], [4.937, 6.044, 21.442], [3.39, 7.285, 15.87], [2.629, 1.509, 16.252], [0.755, 4.214, 19.846], [7.795, 0.797, 23.454], [3.688, 9.545, 23.028], [6.351, 0.795, 21.928], [8.044, 2.637, 17.772], [-0.46, 9.636, 19.352], [-0.172, 5.961, 19.34], [8.891, 4.475, 19.215], [2.212, 2.546, 21.641], [2.216, 6.044, 21.64], [4.91, 2.655, 19.241], [4.985, 0.796, 23.401], [1.101, 0.794, 21.924], [3.337, 8.351, 14.244], [6.516, 6.097, 17.804], [7.463, 9.545, 21.646], [1.103, 7.795, 21.925], [5.384, 1.819, 17.445], [7.794, 7.792, 23.453], [-0.264, 7.796, 23.398], [6.351, 4.295, 21.925], [0.815, 7.909, 16.286], [7.187, 0.786, 17.692], [9.809, 2.615, 19.281], [0.649, 2.569, 15.309], [1.0, 7.892, 19.717], [0.544, 5.889, 16.077], [9.742, 8.749, 15.346], [8.258, 0.9, 14.145], [4.595, 1.291, 15.589], [8.56, 4.836, 14.154], [3.973, 10.078, 14.663], [9.151, 6.38, 17.557], [1.344, 6.068, 17.941], [8.474, 0.814, 12.091], [9.691, 4.342, 16.098], [7.798, 8.397, 11.137], [3.168, 4.405, 10.069], [0.867, 9.758, 17.864], [4.99, 7.826, 13.258], [4.293, 4.934, 15.842], [7.034, 4.786, 15.525], [6.628, 8.804, 12.702], [3.817, 7.495, 18.955], [9.966, 0.286, 14.952], [6.825, 0.787, 15.623], [9.485, 6.678, 14.783]]}, "notes_on_the_results": {"known_limit": "Where our DFT code holds a lanthanide's 4f shell in the core, it uses pslibrary's PAW files with an added f projector. That projector was set by agreement with VASP, so a repeat in VASP isn't wholly independent. "}, "run_times": ["melt and quench of 2 cells with the learned potential PET-MAD, 64 runs (167 atoms): 2,138 to 7,939 s each on 4 vCPUs (AMD EPYC, Intel Xeon).", "r²SCAN relaxation in our DFT code, 128 runs (167 atoms): 136 to 1,283 s each on 16 vCPUs (AMD EPYC, Intel Xeon).", "HSE06 single point in our DFT code, 4 runs (167 atoms): 531 to 1,352 s each on 16 vCPUs (AMD EPYC, Intel Xeon)."]}